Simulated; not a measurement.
{"formula": "Cu5(SeO3)4Cl2", "space_group": "P2_1/c", "property": "refractive index and optical absorption", "method": {"name": "r²SCAN by independent particles, moved to HSE06's gap, without excitons, local fields, phonons or spin–orbit coupling", "program": "dft", "known_error": "We have no test on magnets, and in our tests on 54 other crystals with direct gaps over 1.2 eV, it missed the refractive index measured below the gap by 3% on average."}, "notes": ["The onsets share the error of HSE06's gap. In our tests on nine magnetic oxides of copper, HSE06's gap was always wider than the measured one, by 1.4 eV on average.", "Coordinates of k are in the reciprocal axes of the conventional cell.", "The remaining notes are on the crystal's structure and ground state.", "r²SCAN can choose the wrong magnetic order, or give one to a crystal that really has none."], "caution": "Some of these results are doubtful; see the notes after them.", "values": {"refractive_index_at_long_wavelengths": 1.95, "electronic_permittivity": 3.8, "refractive_index_at_589_nm": 2.02, "refractive_index_at_589_nm_by_polarisation": {"along b": 1.95, "at 44° from c": 1.97, "at 45° from a": 2.13}, "birefringence_at_long_wavelengths": 0.147, "birefringence_at_589_nm": 0.181, "abbe_number": 16, "onset_of_direct_absorption_at_1_per_μm_eV": 3.42, "onset_above_band_gap_eV": 0.03, "onset_of_direct_absorption_at_10_per_μm_eV": 3.58, "direct_absorption_at_589_nm_per_μm": 0, "efficiency_of_an_ideal_solar_cell_0.5_μm_thick_by_direct_absorption_percent": 1.6}, "structure": {"cell": {"a": 10.891, "b": 8.346, "c": 7.572, "beta": 90.95}, "sites": [["Cu", "2a", 0, 0, 0], ["Cu", "4e", 0.1326, 0.1337, 0.6646], ["Cu", "4e", 0.3583, 0.5066, 0.9212], ["Se", "4e", 0.122, 0.6903, 0.8306], ["Se", "4e", 0.3217, 0.098, 0.0058], ["Cl", "4e", 0.4632, 0.6157, 0.1585], ["O", "4e", -0.0001, 0.7315, 0.4537], ["O", "4e", 0.0213, 0.5398, 0.7561], ["O", "4e", 0.2011, 0.0331, 0.8782], ["O", "4e", 0.2005, 0.5978, 0.9957], ["O", "4e", 0.2802, 0.2107, 0.5633], ["O", "4e", 0.2841, 0.5091, 0.6885]], "relaxed_in": "r²SCAN", "starting_structure": "a measured one from the Crystallography Open Database"}, "ground_state": {"method": "r²SCAN", "program": "dft", "energy_above_hull_meV_per_atom": 0, "magnetic_order": "antiferromagnetic"}, "notes_on_the_results": {"notes": ["Every transition is moved up by 2.18 eV, which makes the least direct gap 3.39 eV, as in HSE06. That is also its band gap.", "The transition across r²SCAN's least direct gap, at the zone-boundary point k = (0.5, 0.5, −0.5), is forbidden or nearly so: its Kane energy 2|p|²/m is under 0.01 eV. No transition at that point up to 3.0 eV higher has a mean Kane energy of 1 eV.", "The polarisations' onsets lie close together: their spread, from where one reaches 1 per μm to where all do, is 0.04 eV.", "Up to 10 eV, the mean ε₂, smoothed by 0.1 eV, has peaks of 2.7 at 4.1 eV and 3.3 at 9.3 eV.", "The shift exceeds the gap that it corrects, so the strength of the absorption near the edge is uncertain. Where that absorption is strong, the index is uncertain too, even at long wavelengths. In a magnet one shift for all transitions is crude, and those within an ion's own shell, which colour many such crystals, are missing. Local fields, which are strong in a molecule or a molecular ion, would lower the index most along its bonds, and can halve the birefringence.", "The remaining notes are on the crystal's structure and ground state.", "Without a U, the gap in r²SCAN of a compound with moments on an open d shell can be several times too narrow."]}, "run_times": {"this_property": ["HSE06 single point with band energies (46 atoms, 12 k-points, bands at 6 k-points, spin-polarised): 94 s on 32 vCPUs (Intel Xeon).", "r²SCAN single point with independent-particle optics (46 atoms, 60 k-points, 389 bands, k·p interpolation between the k-points, spin-polarised): 6.9 min on 16 vCPUs (Intel Xeon).", "r²SCAN single point with independent-particle optics (46 atoms, 60 k-points, 1 k-point for the optics, 60 empty bands, spin-polarised): 5.8 min on 16 vCPUs (Intel Xeon).", "Together these used 4.2 vCPU-hours."]}}